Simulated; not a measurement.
{"formula": "BaLaPd2In4", "space_group": "Amm2", "property": "plasma frequency and Fermi velocity", "method": {"name": "r²SCAN", "program": "The DFT code and BoltzTraP2 26.3.1", "known_error": "In our tests on 28 metals, its plasma frequencies missed the measured ones by 13% in the median and were mostly too high, most of all in the magnets Fe and FeSn, at 1.7 and 2.6 times the measured."}, "notes": ["BoltzTraP2 interpolated the bands from 460 irreducible k-points. The sums over the Fermi surface are at 300 K, without spin–orbit coupling. The plasma frequency is Drude's, unscreened. All electrons are taken to have one mean free path λ, which isn't calculated. Correlations that make electrons heavier are left out."], "structure": {"cell": {"a": 7.923, "b": 4.61, "c": 11.063}, "sites": [["Ba", "2a", 0, 0, 0], ["La", "2b", 0.5, 0, 0.124], ["Pd", "2a", 0, 0, 0.2767], ["Pd", "2b", 0.5, 0, 0.8474], ["In", "4c", 0.2026, 0, 0.7146], ["In", "4c", 0.309, 0, 0.4084]], "relaxed_in": "r²SCAN", "starting_structure": "a calculated one from the Open Quantum Materials Database"}, "values": {"plasma_frequency_eV": 3.31, "rms_fermi_velocity_1e5_m_per_s": 4.33, "resistivity_times_mean_free_path_1e-16_ohm_m2": 20.9, "lowest_plasma_frequency_eV": 3.08, "highest_plasma_frequency_eV": 3.53, "resistivity_times_mean_free_path_along_best_axis_1e-16_ohm_m2": 17.9, "resistivity_times_mean_free_path_along_worst_axis_1e-16_ohm_m2": 24.4}, "ground_state": {"method": "r²SCAN", "program": "dft", "energy_above_hull_meV_per_atom": 46, "magnetic_order": "none"}, "notes_on_the_results": {"notes": ["The plasma frequency is 3.53 eV along c, 3.30 along b and 3.08 along a, with a root mean square of 3.31. On their own k-mesh, these sums have 0.56 states per eV and atom at the Fermi level.", "The resistivity times λ is 17.9 × 10⁻¹⁶ Ω m² along c, 21.5 along b and 24.4 along a, with a harmonic mean of 20.9."]}, "run_times": {"this_property": ["r²SCAN single point with band energies (8 atoms, 240 k-points, bands at 75 k-points): 19 s on 4 vCPUs (AMD EPYC).", "r²SCAN single point with band energies, 4 runs (8 atoms, 240 k-points): from 16 s (bands at 201 k-points) to 27 s (bands at 320 k-points) on 16 vCPUs (AMD EPYC), summing to 92 s.", "BoltzTraP2, band interpolation and Boltzmann transport, 3 runs (8 atoms): from 4 s (5 bands, 75 irreducible k-points) to 7 s (6 bands, 460 irreducible k-points) on 4 vCPUs (AMD EPYC), summing to 15 s.", "Together these used 27 vCPU-minutes."]}}